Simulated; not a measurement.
{"material": "A free film of polar orthorhombic (Pca2₁) ZrO2 with (001) faces, 6 layers of cations thick, at its crystal's own lattice, with 1 × (H2O taken up) on each face of the cell, with 1 × (H⁺ taken off on the polarisation's positive face and H⁺ added on its negative one) in the cell", "series": ["A free film of polar orthorhombic (Pca2₁) ZrO2 with (001) faces, 6 layers of cations thick, at its crystal's own lattice, with n × (H2O taken up) on each face of the cell, with 1 × (H⁺ taken off on the polarisation's positive face and H⁺ added on its negative one) in the cell. What changes is the number n.", "A free film of polar orthorhombic (Pca2₁) ZrO2 with (001) faces, 6 layers of cations thick, at its crystal's own lattice, with 1 × (H2O taken up) on each face of the cell. What changes is what cancels the polarisation's bound charge.", "A free film of a compound in the phase polar orthorhombic (Pca2₁) with (001) faces, 6 layers of cations thick, at its crystal's own lattice, with 1 × (H2O taken up) on each face of the cell, with 1 × (H⁺ taken off on the polarisation's positive face and H⁺ added on its negative one) in the cell. What changes is the compound."], "method": "Plane-wave PAW DFT in VASP 6.6.1, with static nuclei and a 600 eV cutoff, on a neutral periodic film of Zr12O26H4 with 14 Å of vacuum and a dipole correction. It was cut from the crystal's r²SCAN+rVV10 structure (indexed on a cell of 5.273, 5.062 and 5.085 Å at 90.0°, 90.0° and 90.0°), with a face of 5.062 × 5.273 Å at 90.0°. Energies are on a 2×2 k-mesh that is shifted off Γ. Levels are on a 2×2 one with Γ, which can miss a band's edge, and so are HSE06's energies, as differences from r²SCAN+rVV10's. One-shot HSE06 is HSE06's energy and levels on r²SCAN+rVV10's orbitals, without self-consistency. There is no vibrational energy, substrate or electrode. The learned potential PET-MAD, with an electrostatic term of ours, relaxed 906 arrangements of a face on 1 cut of the crystal, with the inside held, and then 43 whole films. With its steps, r²SCAN+rVV10 relaxed 3 structures, and this is the lowest that keeps the phase. The others ended +0.11 and +0.12 eV from it. No larger cell was searched, and no other phase unless the film fell into it. Every atom was free, with no symmetry. The other functionals' values are single points on that structure and on its crystal's. By our own marks, a film keeps its phase if at most a twentieth of its middle layers' bonds break, as few are new, and as vectors they lie within 0.35 Å of the crystal's on average. A bond that moves by over 1.2 Å counts as broken.", "known_errors": ["We have no measured energy for this sort of ending.", "The crystals' ionisation energies in HSE06, one-shot or self-consistent, against 9 from photoemission on oxides and GaN: 7% off on average (our mark is 10%), and 3 are too large in size; the changes between them are 71% off (mark 50%), and 24 of 27 go the right way. This missed our marks.", "A search with twice the effort, from another seed, found a lower form, by over 0.02 J/m², in 3 of 34 films with an ending or moved ions that keep their phase. The largest gain was 0.09 J/m², or 8% of their mean surface energy.", "The records give the forms so found, but a film with no such start may have missed as much.", "With hydrogen on the faces, the levels depend on which of several nearly tied arrangements is lowest. In 33 of our first 94 watered films with several forms, those within 0.1 eV of each other differed by over 0.5 eV in the vacuum's step, and by up to 1.9 eV, or 30% of an ionisation energy.", "In PBEsol, Quantum ESPRESSO's energies for each area differ from VASP's by 1.1% on average, in 82 of our bare films.", "On average over the 319 of our bare ZrO2 films that had both, one-shot HSE06 differs from self-consistent HSE06 by 0.2% in the energy for each area, +0.05 eV (+0.6%) in the ionisation energy and +0.12 eV (+2.4%) in the gap."], "doubts": ["Some of these results are doubtful; see the notes after them."], "thickness_at_the_crystal's_density_nm": 1.53, "r²SCAN+rVV10_phase": "Of the 42 bonds that its middle has as cut, it has broken 0, and it has made 0 new. As vectors they lie 0.05 Å from the crystal's. The coordination there is 6.8. So it keeps its phase.", "energies": {"about": "The film's energy over that of its crystal and the gases, for the area of its two faces, so it's their mean. The cell takes up 2 H2O, as free molecules at 0 K.", "surface_energy_J_per_m2": {"r²SCAN+rVV10": 0.827, "r²SCAN": 0.689, "PBEsol": 0.633, "LDA": 0.616, "one-shot HSE06": 0.682, "HSE06": 0.679, "spread_as_percent_of_the_main_value": 26}, "the_compound's_usual_phase": "monoclinic (P2₁/c)", "the_film's_energy_over_that_phase's_crystal_and_the_gases_meV_per_cation": {"r²SCAN+rVV10": 264.3, "r²SCAN": 241.3, "PBEsol": 228.0, "LDA": 211.0, "one-shot HSE06": 251.8, "HSE06": 251.2}, "its_own_crystal's_part_of_that_meV_per_cation": {"r²SCAN+rVV10": 34.8, "r²SCAN": 50.0, "PBEsol": 52.3, "LDA": 40.1, "one-shot HSE06": 62.4, "HSE06": 62.7}, "coverage": "3.75 × (H2O taken up) per nm²", "energy_of_the_change_from_the_bare_film_eV": {"for": "the whole cell", "r²SCAN+rVV10": -2.983, "r²SCAN": -2.457, "PBEsol": -2.468, "LDA": -3.604, "one-shot HSE06": -1.98, "HSE06": -1.989, "methods_agree_on_the_sign": "yes"}}, "r²SCAN+rVV10_stress": {"about": "The film's stress beyond its crystal's, as the mean of its two faces. It's positive where a face would shrink, and x is along the cell's first axis.", "surface_stress_N_per_m": {"xx": 0.91, "yy": -0.2, "xy": 2.09}}, "r²SCAN+rVV10_polarisation": {"the_crystal's_bound_charge_by_formal_charges": "0.91 e on each face of the cell (55 μC/cm²), positive on the bottom", "opposite_charge_of_the_moved_ions_e": 1, "cations'_mean_shift_against_the_anions_along_x_y_and_the_normal_A": {"in_the_crystal": [0.0, 0.0, -0.289], "in_the_film's_middle": [-0.002, -0.001, -0.317]}, "about_that_shift": "The film's is the crystal's, plus the mean change in each middle cation's offset from the centre of the 8 anions that are its nearest in the unstrained crystal.", "that_shift_in_the_middle_along_the_crystal's_as_percent_of_it": 110}, "levels_eV": {"the_top's_vacuum_over_the_bottom's": {"r²SCAN+rVV10": -0.96, "r²SCAN": -0.95, "PBEsol": -0.99, "LDA": -1.05, "HSE06": -1.01}, "about_the_edges": "Against the vacuum beside each face. The film's own edges are its last filled and first empty levels, wherever in the film they lie. The crystal's edges are those of the bulk, placed by the mean potential at the middle layers' cations, so they leave out surface states and confinement.", "the_film's_own_edges": {"r²SCAN+rVV10": {"top": {"ionisation_energy": 5.85, "electron_affinity": 1.82}, "bottom": {"ionisation_energy": 6.82, "electron_affinity": 2.79}, "gap": 4.02}, "one-shot HSE06": {"top": {"ionisation_energy": 6.61, "electron_affinity": 1.35}, "bottom": {"ionisation_energy": 7.59, "electron_affinity": 2.32}, "gap": 5.26}, "HSE06": {"top": {"ionisation_energy": 6.58, "electron_affinity": 1.36}, "bottom": {"ionisation_energy": 7.58, "electron_affinity": 2.37}, "gap": 5.22}}, "the_crystal's_edges": {"r²SCAN+rVV10": {"top": {"ionisation_energy": 5.82, "electron_affinity": 1.44}, "bottom": {"ionisation_energy": 6.79, "electron_affinity": 2.41}, "gap": 4.38}, "one-shot HSE06": {"top": {"ionisation_energy": 6.56, "electron_affinity": 0.96}, "bottom": {"ionisation_energy": 7.54, "electron_affinity": 1.93}, "gap": 5.61}, "HSE06": {"top": {"ionisation_energy": 6.51, "electron_affinity": 1.01}, "bottom": {"ionisation_energy": 7.52, "electron_affinity": 2.02}, "gap": 5.51}}}, "r²SCAN+rVV10_structure": {"about": "Coordinations are Hoppe's effective ones, with their weighted bond lengths. An anion's charge is Bader's, with its hydrogens'. A face's anions are those down to 1.2 Å under its outer layer of cations.", "space_group_within_0.05_A": "P1", "its_cut_leaves_two_like_faces": false, "the_crystal": {"coordination": 6.8, "bond_A": 2.148, "bader_charge_e": 2.68, "anions": ["4 O on 3 cations at 2.12 Å, -1.33 e", "4 O on 4 cations at 2.19 Å, -1.35 e"]}, "layers_of_cations_from_the_top": {"coordination": [6.3, 6.7, 6.8, 6.7, 6.8, 5.5], "bond_A": [2.129, 2.149, 2.149, 2.149, 2.152, 2.094], "bader_charge_e": [2.68, 2.68, 2.68, 2.68, 2.68, 2.64]}, "spacings_between_them_A": [2.522, 2.545, 2.53, 2.527, 2.444], "their_changes_from_the_crystal's_percent": [-0.8, 0.1, -0.5, -0.6, -3.9], "each_face's_anions_and_any_foreign_ones_inside": {"top": ["2 O on 3 cations at 2.12 Å, -1.33 e", "1 OH on 1 cation at 2.05 Å, -0.69 e", "2 OH on 2 cations at 2.19 Å, -0.68 e"], "bottom": ["2 O on 2 cations at 2.00 Å, -1.29 e", "1 O on 4 cations at 2.22 Å, -1.37 e", "1 OH on 2 cations at 2.25 Å, -0.71 e"]}, "cell_A": [[5.062, 0.0, 0.0], [0.0, 5.273, 0.0], [0.0, 0.0, 30.6]], "fractional_positions": {"H": "0.8587 0.0151 0.7710; 0.5638 0.4259 0.7496; 0.2834 0.9201 0.7377; 0.2843 0.3996 0.2290", "O": "0.9475 0.0034 0.7434; 0.4906 0.3209 0.7270; 0.4265 0.8152 0.7255; 0.9250 0.3628 0.6648; 0.0492 0.8583 0.6596; 0.4504 0.2354 0.6448; 0.5391 0.7348 0.6442; 0.0750 0.6281 0.5799; 0.9286 0.1344 0.5798; 0.4635 0.2689 0.5615; 0.5415 0.7672 0.5612; 0.0780 0.8729 0.4983; 0.9278 0.3713 0.4975; 0.4614 0.2350 0.4784; 0.5437 0.7359 0.4774; 0.0841 0.6245 0.4173; 0.9220 0.1247 0.4156; 0.4587 0.2635 0.3961; 0.5439 0.7638 0.3931; 0.9028 0.3944 0.3377; 0.0837 0.8810 0.3376; 0.4378 0.2422 0.3149; 0.5288 0.7405 0.3061; 0.8769 0.1048 0.2673; 0.0662 0.6348 0.2525; 0.4253 0.2724 0.2320", "Zr": "0.7243 0.0308 0.6876; 0.2700 0.5362 0.6815; 0.7372 0.4695 0.6024; 0.2633 0.9700 0.6018; 0.7339 0.0325 0.5191; 0.2708 0.5318 0.5188; 0.2675 0.9693 0.4363; 0.7363 0.4666 0.4363; 0.2673 0.5331 0.3547; 0.7263 0.0364 0.3526; 0.2339 0.9742 0.2741; 0.7406 0.4517 0.2736"}}, "notes_on_the_results": {"doubts": ["The bare film leaves this phase, so the energy of the change from it includes that, and is only rough. "]}, "run_times": ["a crystal's r²SCAN+rVV10 relaxation in VASP, with steps from PET-MAD, 2 runs (12 atoms): 274 to 1,361 s each on 16 vCPUs (AMD EPYC).", "a search of the faces with the learned potential PET-MAD, 5 runs (36 to 42 atoms): 275 to 636 s each on 16 vCPUs (AMD EPYC, Intel Xeon).", "a film's r²SCAN+rVV10 relaxation in VASP, with steps from PET-MAD, 15 runs (36 to 42 atoms): 346 to 2,523 s each on 16 vCPUs (AMD EPYC, Intel Xeon).", "relaxations with the learned potential PET-MAD, 2 runs (36 to 42 atoms): 33 to 82 s each on 8 vCPUs (AMD EPYC).", "a film's single points in VASP, in r²SCAN+rVV10, r²SCAN, PBEsol and the LDA, with Bader's charges by critic2, 2 runs (36 to 42 atoms): 558 to 1,572 s each on 16 vCPUs (AMD EPYC).", "a film's one-shot HSE06 single point in VASP, after one in r²SCAN+rVV10, 2 runs (36 to 42 atoms): 393 to 543 s each on 16 vCPUs (AMD EPYC).", "a film's HSE06 single point in VASP, after one in r²SCAN+rVV10, 2 runs (36 to 42 atoms): 1,813 to 2,997 s each on 32 vCPUs (AMD EPYC, Intel Xeon).", "a crystal's single points in VASP, in r²SCAN+rVV10, r²SCAN, PBEsol and the LDA, with Bader's charges by critic2 (12 atoms): 222 s on 8 vCPUs (AMD EPYC).", "a crystal's one-shot HSE06 single point in VASP, after one in r²SCAN+rVV10, 3 runs (12 atoms): 152 to 197 s each on 8 vCPUs (AMD EPYC).", "a crystal's HSE06 single point in VASP, after one in r²SCAN+rVV10 (12 atoms): 718 s on 16 vCPUs (AMD EPYC).", "a crystal's single points in VASP, in r²SCAN+rVV10, r²SCAN, PBEsol and the LDA, with Bader's charges by critic2, 2 runs (12 atoms): 179 to 240 s each on 16 vCPUs (AMD EPYC).", "a crystal's HSE06 single point in VASP, after one in r²SCAN+rVV10, 2 runs (12 atoms): 1,148 to 1,197 s each on 32 vCPUs (AMD EPYC).", "a molecule's r²SCAN+rVV10 relaxation in VASP, and its single points in the other functionals (3 atoms): 457 s on 16 vCPUs (AMD EPYC)."]}